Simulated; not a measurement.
{"formula": "CaCrF4", "space_group": "I4/mcm", "property": "relaxed structure and formation energy", "method": {"name": "r²SCAN+U (U = 1 eV on Cr)", "program": "dft", "known_error": "On oxides and halides with a U in our tests, it missed measured formation enthalpies by 0.03 eV per atom and volumes by 1% on average. Its competing phases and elements may have used any of our builds. Put on one zero, their energies agreed within 0.13 meV per atom in nine of ten, but about one magnetic run in fifty ended in another state."}, "notes": ["A learned potential took the relaxation's first steps, and DFT finished it. No distortion of lower symmetry was looked for, except any that an order of spins or orbitals brings, so the crystal may be unstable against one.", "The hull is built from a list of measured and predicted phases of these elements, in the same method. Most of those were relaxed by a learned potential and then loosely by DFT, which in a few left the potential's cell as it was.", "The energies of the metals with a U, and of O₂, F₂ and Cl₂, each have a shift that is fitted to measured formation enthalpies.", "In our tests on fluorides of Cr and Co, the method favoured the metal's higher valence by about 0.2 eV per metal atom, which bears on the energy above the hull.", "The formation energy is relative to fcc Ca, Cr's fitted energy and F₂'s fitted energy.", "Our list of phases has no other structure of this formula, so none was compared.", "The relaxed crystal is itself among the listed phases, one from the Materials Project.", "In our tests on five chlorides and bromides, the gap in r²SCAN with a U was up to 1.5 eV too narrow. We have tested no fluoride, whose gap may be several eV too narrow.", "r²SCAN+U can choose the wrong magnetic order, or give one to a crystal that really has none."], "caution": "Some of these results are doubtful; see the notes after them.", "values": {"formation_energy_eV_per_atom": -3.5, "energy_above_hull_meV_per_atom": 0, "band_gap_eV": 3.08, "gap_is_direct": true, "least_direct_gap_eV": 3.08, "density_g_per_cm3": 3.59, "volume_Å3_per_atom": 12.97, "magnetic_order": "ferromagnetic", "kind_of_order_is_decided_in_this_method": false, "net_moment_μB_per_formula_unit": 4.0, "dimensions_of_bonding": 3, "is_polar": false, "nearest_neighbours_Å": {"Cr–F": 1.98, "Ca–F": 2.35}, "neighbours": {"Ca": "8 F at 2.35 Å", "Cr": "8 F (4 at 1.98 and 4 at 2.78 Å) [CrF₄ square]", "F": "2 Cr at 1.98 and 2.78 Å and 2 Ca at 2.35 Å"}, "shortest_distances_of_other_pairs_Å": {"Ca–Cr": 3.79, "Ca–Ca": 3.83, "Cr–Cr": 3.83}, "lowest_mixture_of_other_formulas": [{"formula": "CaF2", "space_group": "Fm-3m", "share_of_atoms": 0.5, "formation_energy_eV_per_atom": -4.259, "structure_is_from": "the Materials Project"}, {"formula": "CrF3", "space_group": "R-3c", "share_of_atoms": 0.444, "formation_energy_eV_per_atom": -3.044, "structure_is_from": "the Materials Project"}, {"formula": "Cr", "share_of_atoms": 0.056}], "energy_above_that_mixture_meV_per_atom": -18}, "structure": {"cell": {"a": 5.421, "c": 10.592}, "sites": [["Ca", "4a", 0, 0, 0.25], ["Cr", "4d", 0, 0.5, 0], ["F", "16l", 0.185, 0.685, 0.13]], "relaxed_in": "r²SCAN+U (U = 1 eV on Cr)", "before_relaxation": {"source": "a calculated one from the Alexandria database", "space_group": "I4/mcm", "cell": {"a": 5.496, "c": 10.771}, "sites": [["Ca", "4a", 0, 0, 0.25], ["Cr", "4d", 0, 0.5, 0], ["F", "16l", 0.1886, 0.6886, 0.1293]]}}, "notes_on_the_results": {"notes": ["Through its 8 F, Ca shares edges with 4 Ca and 8 Cr. Through its 8 F, Cr shares edges with 8 Ca and 4 Cr.", "The lowest calculated mixture of competing phases rests on the fitted energy of Cr, with which that metal's compounds are usually off by 0.1 eV for each of its atoms, and seldom by over 0.3. Alloys and other metal-rich compounds of Cr are left out in r²SCAN+U, and one of them might lower the mixture.", "The magnetic order is undecided, since the lowest states are too close to rank with confidence.", "The gap depends on the order: in r²SCAN+U and on the same k-points, another state, with opposed spins and no net moment, has a gap that is 0.17 eV wider.", "Occupations of the d shells' natural orbitals, out of 1 for each spin, with U = 1 eV on Cr: Cr, majority 0.99 × 2, 0.98, 0.94, 0.18 and minority 0.14, 0.06, 0.05, 0.04, 0.03.", "The electrons with a U may settle in several states, and this is the lowest that a search found in this cell.", "The band gap is direct, at the zone-boundary point k = (0.5, 0.5, 0). Both edges of the gap belong to the majority spin. Here k is in the reciprocal axes of the conventional cell."]}, "run_times": {"relaxation_and_ground_state": ["The learned potential PET-OMat, first guess at the structure, which DFT may not use (12 atoms): 9 s on 4 vCPUs (AMD EPYC).", "r²SCAN+U single point, 15 runs (spin-polarised): from 7 s (12 atoms, 32 k-points, light settings) to 21 s (24 atoms, 54 k-points, light settings) on 4 vCPUs (AMD EPYC), summing to 3.0 min.", "r²SCAN+U single point, 5 runs (spin-polarised): from 11 s (24 atoms, 128 k-points) to 35 s (48 atoms, 64 k-points) on 16 vCPUs (AMD EPYC), summing to 99 s.", "r²SCAN+U search for the lowest filling of the orbitals, 2 runs (12 atoms, 16 k-points, spin-polarised, light settings): 6 s each on 4 vCPUs (AMD EPYC).", "r²SCAN+U relaxation (12 atoms, 75 k-points, spin-polarised, 6 steps): 16 s on 4 vCPUs (AMD EPYC).", "r²SCAN+U single point with band energies (12 atoms, 256 k-points, bands at 61 k-points, spin-polarised): 12 s on 16 vCPUs (AMD EPYC).", "r²SCAN+U single point with band energies, 2 runs (12 atoms, 256 k-points, spin-polarised): 21 s (bands at 24 k-points) and 22 s (bands at 27 k-points) on 4 vCPUs (AMD EPYC).", "Together these used 47 vCPU-minutes."]}}